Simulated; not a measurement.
{"formula": "Y2CrN4", "space_group": "P2_1/m", "property": "orbital make-up of the electronic states", "method": {"name": "r²SCAN, with Löwdin's projections of the states", "program": "our DFT code", "known_error": "In our tests on 61 crystals, our DFT code and VASP agreed within 0.05 eV on a centre and 1 point on a share nine times in ten, but another choice of orbitals often changes a share by 10 to 60% of itself, and typically moves a centre by 0.1 eV, or by 0.3 for an early metal's d and 0.7 for a metal's p."}, "notes": ["Our DFT code projects the states on free atoms' orbitals, made orthogonal by Löwdin's method, and our own script averages over energy, so counts and shares are approximate.", "A shell's centre is the mean energy of the middle 80% of its filled states, over all its element's atoms, and its marks are the means around their 10% and 90% points. Its count includes its share of the bonds, so a formally empty shell has one too.", "What a shell has below the lowest energy that is counted, as in the 2s bands of N, O and F, is left out, so its count can be short.", "Energies are from the valence-band top, and states are counted down to −12 eV. A shell may have gaps between its marks, so its centre is a mean and needn't be a level. Weight in a distant band can pull a mark far out, and the centre too.", "The shares of the highest filled and the lowest empty state are means over any states that are degenerate with them. Those within 0.3 eV can differ, since a flatter band nearby can outweigh that state.", "The rest of the states lies in shells that aren't named, such as most elements' outer s, or in no orbital, as between the atoms. Most metals' empty p shells aren't projected on, so their neighbours' counts and shares take in part of that weight.", "The d shell of Y is wide enough to take in part of the neighbours' states, so its weight in the filled states can be too high.", "The remaining notes are on the crystal's structure and ground state.", "The gap in r²SCAN is typically 20 to 30% too narrow, by our tests."], "values": {"filled_shells": {"Y 4d": {"electrons_per_atom": 1.3, "centre_eV": -2.63, "lower_mark_eV": -4.3, "upper_mark_eV": -1.0}, "Cr 3d": {"electrons_per_atom": 4.2, "centre_eV": -3.72, "lower_mark_eV": -4.6, "upper_mark_eV": -2.4}, "N 2p": {"electrons_per_atom": 4.0, "centre_eV": -2.49, "lower_mark_eV": -4.3, "upper_mark_eV": -0.8}}, "shares_within_0.3_eV_of_the_valence_band_top_percent": {"N 2p": 92, "Y 4d": 4, "Cr 3d": 1, "the rest": 3}, "shares_within_0.3_eV_of_the_conduction_band_bottom_percent": {"Cr 3d": 51, "Y 4d": 22, "N 2p": 22, "the rest": 5}, "shares_of_the_highest_filled_state_percent": {"N 2p": 95, "Y 4d": 2, "Cr 3d": 1, "the rest": 2}, "shares_of_the_lowest_empty_state_percent": {"Cr 3d": 52, "Y 4d": 21, "N 2p": 21, "the rest": 5}}, "structure": {"cell": {"a": 5.474, "b": 5.429, "c": 6.606, "beta": 108.14}, "sites": [["Y", "2e", 0.2003, 0.25, 0.0369], ["Y", "2e", 0.273, 0.25, 0.5641], ["Cr", "2e", 0.7557, 0.25, 0.1989], ["N", "2e", 0.5513, 0.25, 0.3521], ["N", "2e", 0.586, 0.25, 0.936], ["N", "4f", 0.0323, 0.5055, 0.7427]], "relaxed_in": "r²SCAN", "starting_structure": "a calculated one from the Alexandria database"}, "ground_state": {"method": "r²SCAN", "program": "our DFT code", "energy_above_hull_meV_per_atom": 75, "magnetic_order": "none"}, "run_times": {"this_property": ["Our DFT code, r²SCAN single point with density of states (14 atoms, 100 k-points, 990-point k-mesh for the density of states): 22 s on 16 vCPUs (AMD EPYC)."]}}